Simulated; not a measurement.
{"formula": "Tl2BrCl", "space_group": "P4/mmm", "property": "effective masses", "method": {"name": "r²SCAN+rVV10 without spin–orbit coupling or phonons, as the bare bands' conductivity masses, averaged over each edge's carriers at 300 K", "program": "The DFT code and BoltzTraP2 26.3.1", "known_error": "Without spin–orbit coupling, masses in compounds of Tl, Pb, Bi, Po or At can be far off, and in our tests on two lead chalcogenides were about four times the measured ones or more."}, "notes": ["A carrier's mass is the harmonic mean over directions.", "The distance to the next band is the least at one k-point, among the states within 0.1 eV of the edge.", "Spin–orbit coupling on its heavy atoms can change the masses markedly.", "The remaining notes are on the crystal's structure and ground state.", "Without spin–orbit coupling, the gap in r²SCAN+rVV10 of a halide of Tl or Pb is typically about 10% too narrow.", "With spin–orbit coupling a gap in r²SCAN+rVV10 is usually too narrow, so it needn't be nearer the real one than the gap without."], "caution": "The crystal's structure or ground state is in some doubt; see the notes after the results.", "structure": {"cell": {"a": 4.59, "c": 6.493}, "sites": [["Tl", "1a", 0, 0, 0], ["Tl", "1d", 0.5, 0.5, 0.5], ["Br", "1b", 0, 0, 0.5], ["Cl", "1c", 0.5, 0.5, 0]], "relaxed_in": "r²SCAN+rVV10", "starting_structure": "a calculated one from the Open Quantum Materials Database"}, "values": {"electron_mass_mₑ": 0.37, "electron_masses_by_direction_mₑ": {"in the ab plane": 0.37, "along c": 0.35}, "electron_density_of_states_mass_mₑ": 0.57, "effective_density_of_conduction_states_at_300_K_per_cm3": 1.1e+19, "conduction_bottom_at": "R", "distance_to_the_next_conduction_band_eV": 0.11, "hole_mass_mₑ": 0.41, "hole_masses_by_direction_mₑ": {"in the ab plane": 0.35, "along c": 0.66}, "hole_density_of_states_mass_mₑ": 0.65, "effective_density_of_valence_states_at_300_K_per_cm3": 1.3e+19, "valence_top_at": "R", "distance_to_the_next_valence_band_eV": 0.13}, "ground_state": {"method": "r²SCAN+rVV10", "program": "dft", "energy_above_hull_meV_per_atom": 45, "magnetic_order": "none"}, "notes_on_the_results": {"notes": ["The remaining notes are on the crystal's structure and ground state.", "Another structure of this formula, one from Alexandria in space group R-3m, lies 8 meV per atom below the crystal."]}, "run_times": {"this_property": ["r²SCAN+rVV10 single point with band energies, 4 runs (4 atoms, 64 k-points): from 7 s (bands at 112 k-points) to 10 s (bands at 135 k-points) on 4 vCPUs, summing to 33 s.", "r²SCAN+rVV10 single point with band energies, 2 runs (4 atoms, 64 k-points, bands at 320 k-points): 6 to 7 s each on 16 vCPUs (AMD EPYC).", "BoltzTraP2, band interpolation and Boltzmann transport (4 atoms, 4 bands, 348 irreducible k-points): 13 s on 4 vCPUs (Intel Xeon).", "Together these used 6.5 vCPU-minutes."]}}